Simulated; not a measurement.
{"formula": "FeScTeO6", "space_group": "P4_2nm", "property": "lattice thermal conductivity", "of": {"temperature_K": 300}, "method": {"name": "the phonons' Boltzmann equation with three-phonon, four-phonon and isotope scattering but none by spins, and wave-like tunnelling between branches, on forces from r²SCAN+U", "program": "The DFT code, phono3py 4.13 and FourPhonon 1.3, with our own scripts for the force constants", "known_error": "In our test of r²SCAN near 300 K on 44 crystals that are bonded in three dimensions, it lay typically 13% above single crystals' measured values and 50% above polycrystals', and one in ten was off by a factor of 2. None of those was a metal or a magnet, or held hydrogen."}, "notes": ["The conductivity is a mean over directions, for the perfect lattice as it is at 0 K, whether or not that survives to this temperature.", "The force constants were fitted to the forces in 40 randomly displaced supercells, with Born charges found by perturbation theory with PBEsol+U, on the crystal as relaxed in that, with a U of 3.5 eV on Fe.", "The strongest bonds set the cubic forces' share, which says little of a loosely held atom.", "The carriers' medians are weighted by the heat that each mode carries, and that of the free path needn't be the product of the other two. These medians follow whichever modes still carry the heat, so more scattering can raise them.", "Branches are counted from the lowest at each wavevector.", "The phonons' mesh has 405 wavevectors, and a listed mode's share of the heat is that of all its equivalent wavevectors together. The modes nearest Γ also stand for the longer waves that the mesh misses, so their shares, and those of the lowest frequencies, depend on the mesh.", "Tunnelling between branches is in the conductivity, and is left out of the shares of the heat and of the medians.", "The crystal is taken as perfectly ordered, and any mixing of its elements on one kind of site, as in a solid solution, would usually lower the conductivity, and greatly if their masses differ widely.", "The heat capacity and the diffusivity too are the vibrations' alone.", "Wavevectors q are in the reciprocal axes of the conventional cell.", "The values leave out spin–orbit coupling.", "The remaining notes are on the crystal's structure and ground state.", "In our tests on oxides, the gap in r²SCAN with a U missed measured ones by 0.5 eV on average, and was about as often too wide as too narrow.", "r²SCAN+U can choose the wrong magnetic order, or give one to a crystal that really has none."], "values": {"conductivity_W_per_m_K": 14, "conductivity_by_axis_W_per_m_K": {"a": 14, "b": 14, "c": 15}, "isotopically_pure_conductivity_W_per_m_K": 15, "conductivity_in_100_nm_grains_W_per_m_K": 8.4, "conductivity_by_axis_within_one_100_nm_grain_W_per_m_K": {"a": 8.6, "b": 8.6, "c": 8.0}, "frequency_below_which_heat_is_carried_in_100_nm_grains_cm-1": {"50%": 109, "90%": 253}, "percent_of_heat_by_the_lowest_three_branches_in_100_nm_grains": 61, "lattice_thermal_diffusivity_mm2_per_s": 5.4, "isochoric_heat_capacity_MJ_per_m3_K": 2.7, "heat_carriers": {"median_free_path_nm": 63, "median_speed_km_per_s": 3.9, "median_lifetime_ps": 14, "percent_of_heat_capacity_that_carries_half_the_heat": 0.91}, "frequency_below_which_heat_is_carried_cm-1": {"50%": 83, "90%": 180}, "percent_of_heat_by_frequency_cm-1": {"0 to 50": 21, "50 to 100": 40, "100 to 150": 24, "150 to 200": 7, "200 to 250": 2, "250 to 300": 3, "over 300": 3}, "percent_of_heat_by_branch": {"1": 34, "2": 20, "3": 21, "4": 4, "5": 4, "6": 2, "7 to 54": 15}, "modes_that_carry_the_most_heat": [{"branch": 3, "at": "q = (1/9, 0, 1/5)", "equivalent_wavevectors": 8, "frequency_cm-1": 82, "speed_km_per_s": 7.6, "lifetime_ps": 18, "percent_of_heat": 4.8}, {"branch": 1, "at": "q = (1/9, 0, 0)", "equivalent_wavevectors": 4, "frequency_cm-1": 33, "speed_km_per_s": 4.1, "lifetime_ps": 99, "percent_of_heat": 4.5}, {"branch": 3, "at": "q = (0, 0, 1/5)", "equivalent_wavevectors": 2, "frequency_cm-1": 63, "speed_km_per_s": 8.6, "lifetime_ps": 49, "percent_of_heat": 4.3}, {"branch": 3, "at": "q = (1/9, 0, 0)", "equivalent_wavevectors": 4, "frequency_cm-1": 54, "speed_km_per_s": 6.7, "lifetime_ps": 32, "percent_of_heat": 4.0}, {"branch": 1, "at": "q = (1/9, 0, 1/5)", "equivalent_wavevectors": 8, "frequency_cm-1": 44, "speed_km_per_s": 4.0, "lifetime_ps": 46, "percent_of_heat": 3.4}, {"branch": 1, "at": "q = (1/9, 1/9, 1/5)", "equivalent_wavevectors": 8, "frequency_cm-1": 44, "speed_km_per_s": 3.4, "lifetime_ps": 52, "percent_of_heat": 2.5}, {"branch": 1, "at": "q = (1/9, 1/9, 0)", "equivalent_wavevectors": 4, "frequency_cm-1": 33, "speed_km_per_s": 2.9, "lifetime_ps": 130, "percent_of_heat": 2.4}, {"branch": 2, "at": "q = (1/9, 0, 1/5)", "equivalent_wavevectors": 8, "frequency_cm-1": 54, "speed_km_per_s": 5.0, "lifetime_ps": 20, "percent_of_heat": 2.2}], "heat_capacity_weighted_anharmonic_linewidth_percent_of_frequency": 1.3, "cubic_forces_at_classical_thermal_displacements_percent_of_harmonic": 13, "four_phonon_percent_of_heat_carrying_phonons_scattering": 3, "tunnelling_percent_of_conductivity": 3}, "structure": {"cell": {"a": 4.687, "c": 9.28}, "sites": [["Fe", "2a", 0, 0, 0], ["Sc", "2a", 0, 0, 0.3291], ["Te", "2a", 0, 0, 0.6646], ["O", "4c", 0.186, 0.186, 0.8241], ["O", "4c", 0.1942, 0.1942, 0.5103], ["O", "4c", 0.2079, 0.2079, 0.1609]], "relaxed_in": "r²SCAN+U (U = 2.5 eV on Fe)", "starting_structure": "a calculated one from the Alexandria database"}, "ground_state": {"method": "r²SCAN+U", "program": "dft", "energy_above_hull_meV_per_atom": 18, "magnetic_order": "antiferromagnetic"}, "notes_on_the_results": {"notes": ["The forces are those of the antiferromagnetic state that was calculated, at 0 K. Its spins then have less symmetry than the crystal, so the fit averages the force constants over their domains, and misses the harmonic forces by 1.0%. Heat that the spins carry is left out, and so is their scattering of phonons. That scattering would lower the lattice's part, above all where the spins are disordered. In our test at 300 K, MnF₂, MnO and MnTe, and NiO and Fe₂O₃ with a U, came out at 0.7 to 1.4 times their measured conductivities, but Cr₂O₃ at 3.4 times.", "The conductivity would be 3% higher without four-phonon scattering, and 1% higher in the relaxation-time approximation.", "Our own correction for the longest sound waves, which phono3py's mesh samples poorly, gives 15% of the conductivity.", "The grains' walls are taken to scatter every phonon. The conductivity in grains includes 0.43 W/(m K) of tunnelling, which was calculated again with the walls' scattering added to the modes' widths. The values by axis within one grain include tunnelling.", "By the fitted force constants, the lowest optical mode at Γ is 116 cm⁻¹, moving the atoms mostly perpendicular to c, with 62% of its kinetic energy on Te, 15% on O and 14% on Sc; and the lowest mode of the waves that double the cell, at Z, is 68 cm⁻¹, moving the atoms mostly perpendicular to c, with 41% of its kinetic energy on Te, 25% on O, 18% on Fe and 16% on Sc. A mode can be low because its atoms are heavy, so these shares needn't show which atom is held most loosely.", "A separate calculation of its harmonic spectrum, by frozen waves, found no imaginary mode at its own wavevectors."]}, "run_times": {"this_property": ["Drawing of randomly displaced supercells: 3 s on 4 vCPUs (Intel Xeon).", "r²SCAN+U single point, 44 runs (spin-polarised): from 22 s (180 atoms, 1 k-point) to 1.7 min (180 atoms, 4 k-points) on 16 vCPUs, summing to 34 min.", "PBEsol+U single point (36 atoms, 24 k-points, spin-polarised): 41 s on 4 vCPUs (AMD EPYC).", "PBEsol+U single point (36 atoms, 90 k-points, spin-polarised): 31 s on 16 vCPUs (AMD EPYC).", "PBEsol+U relaxation (36 atoms, 24 k-points, spin-polarised, 5 steps): 19 s on 16 vCPUs (AMD EPYC).", "PBEsol+U single point with band energies, 3 runs (36 atoms, 90 k-points, spin-polarised): from 47 s (bands at 28 k-points) to 2.4 min (bands at 17 k-points) on 16 vCPUs, summing to 4.2 min.", "PBEsol+U DFPT permittivity and Born charges with their ground state (36 atoms, 32 k-points, further k-points of its own for the field's response, spin-polarised): 93 s on 16 vCPUs (AMD EPYC).", "phono3py and FourPhonon, phonon Boltzmann transport with three-phonon scattering and randomly sampled four-phonon processes, after a fit of force constants to given forces (18 atoms, 405 three-phonon q-points): 2.7 min on 16 vCPUs (Intel Xeon).", "Together these used 12 vCPU-hours."]}}